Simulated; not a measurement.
{"formula": "Cu2GaCl6", "space_group": "C2/m", "property": "magnetic ground state among collinear orders", "method": {"name": "r²SCAN+U+rVV10 (U = 3 eV on Cu)", "program": "dft", "known_error": "It can choose the wrong order, or give one to a crystal that really has none, and on three antiferromagnets of divalent Cu in our tests, r²SCAN with a U made the strongest coupling 1.3 to 1.9 times the measured one. Its competing phases and elements may have used any of our builds. Put on one zero, their energies agreed within 0.13 meV per atom in nine of ten, but about one magnetic run in fifty ended in another state."}, "notes": ["The moments are spins alone, and a site's is that within a sphere whose radius is about 0.4 of its atom's shortest bond.", "A label such as Cu1 counts that element's sites, in the structure's order.", "In our tests on five chlorides and bromides, the gap in r²SCAN with a U was up to 1.5 eV too narrow."], "caution": "Some of these results are doubtful; see the notes after them.", "values": {"magnetic_order": "antiferromagnetic", "kind_of_order_is_decided_in_this_method": false, "net_moment_μB_per_formula_unit": 0.0, "site_moments_μB": {"Cu1": [0.25, -0.25], "Cu2": [0.42, -0.42], "Cl4": [0.03, -0.03], "Cl1": [0.09, -0.09], "Cl2": [0.09, -0.09]}, "list_of_orders_from_another_structure_or_filling": [{"order": "parallel spins", "energy_meV_per_magnetic_atom": 0}, {"order": "the ground state's order (spins opposed in none of the Cu–Cu pairs at 3.22 Å, all at 4.86 Å and all at 6.08 Å)", "energy_meV_per_magnetic_atom": 0.1}, {"order": "spins opposed in none of the Cu–Cu pairs at 3.22 Å, none at 4.86 Å and all at 6.08 Å", "energy_meV_per_magnetic_atom": 1.6}, {"order": "spins opposed in none of the Cu–Cu pairs at 3.22 Å, all at 4.86 Å and none at 6.08 Å", "energy_meV_per_magnetic_atom": 2.5}, {"order": "spins opposed in all of the Cu–Cu pairs at 3.22 Å, none at 4.86 Å and all at 6.08 Å", "energy_meV_per_magnetic_atom": 52}]}, "structure": {"cell": {"a": 13.298, "b": 12.046, "c": 5.91, "beta": 114.14}, "sites": [["Cu", "4i", 0.1967, 0, 0.0861], ["Cu", "4i", 0.3023, 0, 0.7692], ["Ga", "4g", 0, 0.2464, 0], ["Cl", "4i", 0.1544, 0, 0.4167], ["Cl", "4i", 0.3747, 0, 0.1724], ["Cl", "8j", 0.098, 0.1536, 0.8426], ["Cl", "8j", 0.1161, 0.3382, 0.322]], "relaxed_in": "r²SCAN+U+rVV10 (U = 3 eV on Cu)", "starting_structure": "a calculated one from the Alexandria database"}, "ground_state": {"method": "r²SCAN+U+rVV10", "program": "dft", "energy_above_hull_meV_per_atom": 46}, "notes_on_the_results": {"notes": ["By their coarse meshes of k-points, the list's energies can be several meV off.", "The runs in the list of orders had another structure, spin state or filling of the orbitals than the ground state, so their energies don't measure the coupling of its spins.", "The crystal's relaxation began in space group C2/c with 18 atoms in the primitive cell, and didn't keep that symmetry.", "The magnetic order is undecided, since the lowest states are too close to rank with confidence. One of them has a net moment of 1.0 μB per formula unit, and the values are for another. Spins are parallel out to 3.69 Å, and opposed in all of the Cu2–Cu2 pairs at 4.83 Å and in all of the Cu1–Cu1 pairs at 4.90 Å. The spins form (110) layers 0.9 to 3.4 Å apart, two up and two down.", "This is the lowest state found from 24 collinear starts. The list's distances and energies, per Cu, are from rougher runs with fewer k-points, on one structure from earlier in the search, far from the final one. With the two compared states relaxed and with the full k-points, this state lies 0.1 meV per Cu below parallel spins. The gap depends on the order: in r²SCAN+U+rVV10 and on the same k-points, another state, with a net moment of 1.0 μB per formula unit, has a gap that is 0.06 eV narrower. The list leaves out further states, from +8.1 up. In the list, the states at 0, +1.6, +2.5 and +52 are metals.", "Parallel spins gain 93 meV per Cu by a distortion that changes the crystal's symmetry, to which an opposed order led, and the comparison allows for that.", "The electrons with a U may settle in several states, and this is the lowest that a search found in this cell."]}}